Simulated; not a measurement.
{"subject": "Diffusion of Zr in place of Si, with one Si vacancy, along the (112)[1-10] symmetric tilt boundary of MoSi2 (C11b)", "series": ["Vacancies, alone or with a guest, diffusing along the (112)[1-10] symmetric tilt boundary of MoSi2 (C11b), in which the moving element changes", "Diffusion of Zr in place of Si, with one Si vacancy, along grain boundaries of MoSi2 (C11b), in which the boundary changes"], "method": "Plane-wave PAW r²SCAN, at a cutoff of 450 eV, with no spin–orbit coupling, zero-point energy, tunnelling or entropy. The periodic cell has 168 sites and one defect, 9.1 Å from its images. Its size is fixed, as are the atoms at its second boundary, 14.1 Å away. The perfect crystal's cell has 81 sites, and meshes that are about as dense. A learned potential proposed the defect's forms and the hops between them, some of several atoms at once, within about 4.5 Å of the boundary. An optimiser of ours then relaxed on r²SCAN's forces the forms that might be lowest, and the forms and saddles of the lowest routes, aiming at 0.03 eV/Å, on 5 k-points and with a Gaussian smearing of 0.25 eV. Those runs had no spin. It passed by those of the host's hops that the potential, corrected by the case's DFT results, put about 0.3 eV or more under their route's top. Hops in which atoms pass from site to site in a ring round the cell, or that take an antisite about half its width from the rest of the defect, were left out. Each relaxed hop was traced from end to end, in steps that move no atom by more than about 1 Å, so a short one may have no points but its ends and its top. No frequencies were calculated. Each energy is a single point on 24 k-points, with a search for lower electronic states, extrapolated from a smearing of 0.15 eV. There the program solves a few k-points and interpolates to the rest, and the search's trials take a coarser mesh. The other methods are such single points on r²SCAN's deciding structures, on 24 k-points, scaled to their own volume of MoSi2: PBEsol (300 eV, lengths × 0.9978) and RPBE (300 eV, lengths × 1.0101). Lengths, charges and moments are r²SCAN's. A route is a chain of hops that carries Zr on without end, at least partly along the named direction, and its migration barrier is its highest point over that defect's lowest form. A guest and its vacancy or extra atom travel together, within about half the cell's width, so routes on which they part are left out. Of the host's atoms only Si was sent from site to site, so forms and routes with antisites weren't sought, though any that turned up count. They could raise or lower the barrier. Each migration barrier counts from the lowest state in its own cell, so where the boundary binds the mover it can have a higher one than the crystal and still carry more.", "known_errors": "In random cases without a gap, a second search, twice as hard and on another potential, changed the easiest direction's value by 0.03 eV on average (2% of the mean value), and by over 0.1 eV in 4 of 32, and the other direction's by 0.02 eV on average (1% of the mean value), and by over 0.1 eV in 3 of 32. In tests, mostly of metals' grain boundaries, a new search in a cell of about twice the area changed the easiest direction's value by 0.15 eV on average (8% of the mean value), and by over 0.1 eV in 7 of 12, and the other direction's by 0.13 eV on average (6% of the mean value), and by over 0.1 eV in 3 of 11. One ordered boundary or interface at 0 K isn't a real one, which is more disordered and has many routes. In MoSi2 and WSi2 a defect's energy can converge slowly with the cell's size. So a weak binding's sign may differ at a lower coverage. For Si sites at this twin the two cells' errors mostly cancel, so the perfect crystal's usual cell is kept. ", "lab_check": "Too few measurements could be compared to pass or fail our migration barriers in conducting compounds. The mean error of r²SCAN was 1.56 eV for 3 loosely measured activation energies of guests in films of TiN (205% of their size, with all of ours too high). Such measurements disagree widely, and a film may have open gaps between its grains.", "clean_boundary": {"method": "r²SCAN", "crystal": "C11b", "disorientation_deg": 60.05, "energy_J_m2": 1.623, "excess_volume_A": 0.39, "work_of_separation_J_m2": 3.45, "roomiest_hole_radius_A": 2.3, "roomiest_hole_radius_in_the_bulk_A": 1.73, "repeat_in_coincidence_cells": 1, "found_by": "A search of 1,605 trials on interatomic potentials, ranked by the learned PET-MAD, varied the grains' slide, the boundary's number of atoms and its repeat, at the crystal's composition. r²SCAN relaxed the lowest candidates, and this is the lowest of those that ended soundly, or the simplest that ties with it."}, "in_the_perfect_crystal": [{"defect": "Zr in place of Si, with one Si vacancy", "searched": {"PET-MAD": {"starts": 42, "forms": 11, "paths": 28}, "r²SCAN": {"forms": 2, "paths": 2}}, "forms": [{"form": "A", "Zr": {"neighbours_A": {"Mo": [2.54, 2.57, 2.89, 2.89, 3.3], "Si": [2.66, 2.66, 2.79, 2.79, 2.91, 3.03]}, "next_atom_beyond_those_A": 3.64, "Voronoi_volume_A3": 17.0, "from_the_nearest_Si_site_A": 0.69, "Bader_charge_e": 1.38}, "emptiest_Si_site_before_it_was_emptied": {"neighbours_A": {"Si": [2.58, 2.63, 2.63, 2.63, 2.63, 3.2, 3.2, 3.2, 3.2], "Mo": [2.6, 2.6, 2.6, 2.6, 2.62]}, "next_atom_beyond_those_A": 4.11, "Voronoi_volume_A3": 13.4}, "nearest_atom_to_that_site_now_A": 1.94, "Zr_to_that_A": 1.94, "over_the_lowest_form_eV": {"r²SCAN": 0.0}}, {"form": "B", "Zr": {"neighbours_A": {"Mo": [2.64, 2.73, 2.73, 2.74, 2.75], "Si": [2.69, 2.69, 2.71, 2.71, 2.71, 3.18, 3.18, 3.26]}, "next_atom_beyond_those_A": 4.08, "Voronoi_volume_A3": 14.9, "from_the_nearest_Si_site_A": 0.11, "Bader_charge_e": 1.33}, "emptiest_Si_site_before_it_was_emptied": {"neighbours_A": {"Si": [2.58, 2.63, 2.63, 2.63, 2.63, 3.2, 3.2, 3.2, 3.2], "Mo": [2.6, 2.6, 2.6, 2.6, 2.62]}, "next_atom_beyond_those_A": 4.11, "Voronoi_volume_A3": 13.4}, "nearest_atom_to_that_site_now_A": 2.47, "Zr_to_that_A": 3.18, "over_the_lowest_form_eV": {"r²SCAN": 1.24}}], "main_hops": [{"hop": 1, "between_forms": ["A", "B"], "atoms_that_move_A": [["Si", 2.52]], "Si_at_the_top": {"neighbours_A": {"Si": [2.38, 2.53, 2.97], "Mo": [2.4, 2.51, 2.62], "Zr": [2.74]}, "next_atom_beyond_those_A": 3.02, "Voronoi_volume_A3": 16.2, "Bader_charge_e": -0.13}, "top_over_its_two_ends_eV": {"r²SCAN": [1.46, 0.22]}, "top_over_the_lowest_form_eV": {"r²SCAN": 1.46}}], "lowest_route_in_any_direction": {"hops_in_a_repeat": 10, "repeat_A": 4.53, "highest_hop": 1, "migration_barrier_eV": {"r²SCAN": 1.46, "PBEsol": 1.46, "RPBE": 1.38}}}], "at_the_boundary": [{"defect": "Zr in place of Si, with one Si vacancy", "searched": {"PET-MAD": {"starts": 96, "forms": 95, "paths": 167}, "r²SCAN": {"forms": 27, "paths": 11, "further_tops_looked_at": 4}}, "forms": [{"form": "A", "Zr": {"height_A": 0.0, "neighbours_A": {"Si": [2.77, 2.77, 2.77, 2.77, 3.11, 3.35, 3.36], "Mo": [2.84, 2.84, 2.94, 2.94, 3.39, 3.39]}, "next_atom_beyond_those_A": 3.64, "Voronoi_volume_A3": 18.6, "from_the_nearest_Si_site_A": 1.19, "Bader_charge_e": 1.51}, "emptiest_Si_site_before_it_was_emptied": {"height_A": 1.13, "neighbours_A": {"Si": [2.26, 2.43, 2.61, 2.61, 2.98, 2.98], "Mo": [2.44, 2.56, 2.73, 2.73]}, "next_atom_beyond_those_A": 3.59, "Voronoi_volume_A3": 13.9}, "nearest_atom_to_that_site_now_A": 1.33, "Zr_to_that_A": 5.04, "host_atoms_well_off_their_sites": 2, "over_the_lowest_form_eV": {"r²SCAN": 0.0}}, {"form": "B", "Zr": {"height_A": 1.25, "neighbours_A": {"Mo": [2.58, 2.67, 2.89, 2.95, 3.22], "Si": [2.69, 2.75, 2.86, 2.87, 2.89, 2.92]}, "next_atom_beyond_those_A": 3.72, "Voronoi_volume_A3": 17.2, "from_the_nearest_Si_site_A": 0.61, "Bader_charge_e": 1.33}, "emptiest_Si_site_before_it_was_emptied": {"height_A": 1.13, "neighbours_A": {"Si": [2.26, 2.43, 2.61, 2.61, 2.98, 2.98], "Mo": [2.44, 2.56, 2.73, 2.73]}, "next_atom_beyond_those_A": 3.59, "Voronoi_volume_A3": 13.9}, "nearest_atom_to_that_site_now_A": 1.8, "Zr_to_that_A": 2.0, "over_the_lowest_form_eV": {"r²SCAN": 1.68}}, {"form": "C", "Zr": {"height_A": 0.01, "neighbours_A": {"Si": [2.65, 2.73, 2.76, 2.76, 2.78], "Mo": [2.81, 2.84, 2.94, 2.96]}, "next_atom_beyond_those_A": 3.44, "Voronoi_volume_A3": 18.3, "from_the_nearest_Si_site_A": 1.28, "Bader_charge_e": 1.47}, "emptiest_Si_site_before_it_was_emptied": {"height_A": 2.75, "neighbours_A": {"Si": [2.59, 2.65, 2.65, 2.67, 2.73, 2.98, 2.98, 3.23, 3.23], "Mo": [2.59, 2.59, 2.63, 2.63, 2.75]}, "next_atom_beyond_those_A": 4.11, "Voronoi_volume_A3": 13.7}, "nearest_atom_to_that_site_now_A": 2.49, "Zr_to_that_A": 3.92, "host_atoms_well_off_their_sites": 1, "over_the_lowest_form_eV": {"r²SCAN": 2.0}}, {"form": "D", "Zr": {"height_A": 0.18, "neighbours_A": {"Si": [2.67, 2.73, 2.79, 2.85, 3.23], "Mo": [2.72, 2.92, 2.97, 3.08]}, "next_atom_beyond_those_A": 3.53, "Voronoi_volume_A3": 20.2, "from_the_nearest_Si_site_A": 1.18, "Bader_charge_e": 1.47}, "emptiest_Si_site_before_it_was_emptied": {"height_A": 1.34, "neighbours_A": {"Si": [2.59, 2.61, 2.61, 2.69, 2.73], "Mo": [2.59, 2.64, 2.64, 2.66, 2.75]}, "next_atom_beyond_those_A": 3.39, "Voronoi_volume_A3": 14.5}, "nearest_atom_to_that_site_now_A": 2.45, "Zr_to_that_A": 2.5, "host_atoms_well_off_their_sites": 1, "over_the_lowest_form_eV": {"r²SCAN": 2.19}}, {"form": "E", "Zr": {"height_A": 0.03, "neighbours_A": {"Si": [2.67, 2.74, 2.74, 2.75, 2.75], "Mo": [2.8, 2.83, 2.96, 2.96]}, "next_atom_beyond_those_A": 3.41, "Voronoi_volume_A3": 18.6, "from_the_nearest_Si_site_A": 1.28, "Bader_charge_e": 1.47}, "emptiest_Si_site_before_it_was_emptied": {"height_A": 3.56, "neighbours_A": {"Si": [2.43, 2.55, 2.56, 2.65, 2.65], "Mo": [2.53, 2.59, 2.59, 2.63, 2.64]}, "next_atom_beyond_those_A": 3.13, "Voronoi_volume_A3": 13.0}, "nearest_atom_to_that_site_now_A": 2.43, "Zr_to_that_A": 3.64, "host_atoms_well_off_their_sites": 1, "over_the_lowest_form_eV": {"r²SCAN": 2.42}}, {"form": "F", "Zr": {"height_A": 1.42, "neighbours_A": {"Mo": [2.71, 2.71, 2.76, 2.79, 2.83], "Si": [2.79, 2.79, 2.83, 2.86]}, "next_atom_beyond_those_A": 3.36, "Voronoi_volume_A3": 18.3, "from_the_nearest_Si_site_A": 0.1, "Bader_charge_e": 1.27}, "emptiest_Si_site_before_it_was_emptied": {"height_A": 2.75, "neighbours_A": {"Si": [2.59, 2.65, 2.65, 2.67, 2.73, 2.98, 2.98, 3.23, 3.23], "Mo": [2.59, 2.59, 2.63, 2.63, 2.75]}, "next_atom_beyond_those_A": 4.11, "Voronoi_volume_A3": 13.7}, "nearest_atom_to_that_site_now_A": 2.5, "Zr_to_that_A": 2.5, "over_the_lowest_form_eV": {"r²SCAN": 3.74}}, {"form": "G", "Zr": {"height_A": 2.57, "neighbours_A": {"Mo": [2.69, 2.69, 2.79, 2.8, 2.81], "Si": [2.79, 2.79, 2.81, 2.86, 2.89, 2.89, 3.3, 3.3]}, "next_atom_beyond_those_A": 4.13, "Voronoi_volume_A3": 17.0, "from_the_nearest_Si_site_A": 0.19, "Bader_charge_e": 1.3}, "emptiest_Si_site_before_it_was_emptied": {"height_A": 1.34, "neighbours_A": {"Si": [2.59, 2.61, 2.61, 2.69, 2.73], "Mo": [2.59, 2.64, 2.64, 2.66, 2.75]}, "next_atom_beyond_those_A": 3.39, "Voronoi_volume_A3": 14.5}, "nearest_atom_to_that_site_now_A": 2.42, "Zr_to_that_A": 2.42, "over_the_lowest_form_eV": {"r²SCAN": 3.88}}], "main_hops": [{"hop": 1, "between_forms": ["one that isn't listed", "B"], "atoms_that_move_A": [["Si", 2.59], ["Si", 1.81], ["Zr", 1.17]], "Zr_at_the_top": {"height_A": 1.11, "neighbours_A": {"Mo": [2.65, 2.67, 2.78, 2.84, 3.01], "Si": [2.73, 2.77, 2.79, 2.8, 2.83]}, "next_atom_beyond_those_A": 3.33, "Voronoi_volume_A3": 16.8, "Bader_charge_e": 1.3}, "top_over_the_lowest_form_eV": {"r²SCAN": 2.65}}, {"hop": 2, "between_forms": ["D", "C"], "atoms_that_move_A": [["Si", 2.62]], "Si_at_the_top": {"height_A": 2.24, "neighbours_A": {"Si": [2.39, 2.74, 2.86], "Mo": [2.47, 2.52, 2.74], "Zr": [3.0]}, "next_atom_beyond_those_A": 3.11, "Voronoi_volume_A3": 17.5, "Bader_charge_e": -0.15}, "top_over_its_two_ends_eV": {"r²SCAN": [0.54, 0.72]}, "top_over_the_lowest_form_eV": {"r²SCAN": 2.72}}, {"hop": 3, "between_forms": ["D", "B"], "atoms_that_move_A": [["Zr", 1.94], ["Si", 1.9]], "Zr_at_the_top": {"height_A": 0.83, "neighbours_A": {"Mo": [2.47, 2.74, 3.17], "Si": [2.66, 2.71, 2.86, 2.94]}, "next_atom_beyond_those_A": 3.22, "Voronoi_volume_A3": 19.7, "Bader_charge_e": 1.36}, "top_over_its_two_ends_eV": {"r²SCAN": [0.58, 1.09]}, "top_over_the_lowest_form_eV": {"r²SCAN": 2.77}}, {"hop": 4, "between_forms": ["C", "E"], "atoms_that_move_A": [["Si", 2.59]], "Si_at_the_top": {"height_A": 2.93, "neighbours_A": {"Mo": [2.38, 2.41], "Si": [2.54, 2.6, 2.81]}, "next_atom_beyond_those_A": 3.05, "Voronoi_volume_A3": 17.9, "Bader_charge_e": -0.0}, "top_over_its_two_ends_eV": {"r²SCAN": [0.79, 0.36]}, "top_over_the_lowest_form_eV": {"r²SCAN": 2.78}}, {"hop": 5, "between_forms": ["G", "F"], "atoms_that_move_A": [["Zr", 2.33]], "Zr_at_the_top": {"height_A": 2.01, "neighbours_A": {"Mo": [2.53, 2.53, 2.59, 2.65]}, "next_atom_beyond_those_A": 3.06, "Voronoi_volume_A3": 19.5, "Bader_charge_e": 1.15}, "top_over_its_two_ends_eV": {"r²SCAN": [1.13, 1.28]}, "top_over_the_lowest_form_eV": {"r²SCAN": 5.02}}], "lowest_route_along_[1-10]": {"hops_in_a_repeat": 8, "repeat_A": {"[1-10]": 4.53, "[11-1]": 0.0}, "highest_hop": 4, "migration_barrier_eV": {"r²SCAN": 2.78, "PBEsol": 2.89, "RPBE": 2.61}}, "lowest_route_along_[11-1]": {"hops_in_a_repeat": 12, "repeat_A": {"[1-10]": 0.0, "[11-1]": 4.52}, "highest_hop": 5, "migration_barrier_eV": {"r²SCAN": 5.02, "PBEsol": 5.08, "RPBE": 4.77}}}], "result": {"in the perfect crystal": {"migration_barrier_eV": {"r²SCAN": 1.46, "PBEsol": 1.46, "RPBE": 1.38}}, "along [1-10]": {"migration_barrier_eV": {"r²SCAN": 2.78, "PBEsol": 2.89, "RPBE": 2.61}}, "along [11-1]": {"migration_barrier_eV": {"r²SCAN": 5.02, "PBEsol": 5.08, "RPBE": 4.77}}, "segregation_energy_eV_negative_if_bound": {"r²SCAN": -3.36, "PBEsol": -3.49, "RPBE": -3.16}, "easiest_top_over_the_lowest_state_in_the_perfect_crystal_eV": {"r²SCAN": -0.57, "PBEsol": -0.6, "RPBE": -0.55}, "easiest_direction_less_the_perfect_crystal_eV": {"r²SCAN": 1.33, "PBEsol": 1.43, "RPBE": 1.24}, "agreement": "The methods agree on the sign. In r²SCAN, PBEsol and RPBE the migration barrier is higher along the boundary. They span 0.19 eV, or 13% of the largest.", "with_the_segregation_energy_counted": {"about": "That difference plus the segregation energy is the change in the activation energy of the flux that this defect carries, while it's dilute and in equilibrium with the perfect crystal. A strongly bound one soon fills its sites, and then gains less. Another defect may carry more.", "easiest_direction_less_the_perfect_crystal_eV": {"r²SCAN": -2.03, "PBEsol": -2.06, "RPBE": -1.92}, "agreement": "The methods agree on the sign. In r²SCAN, PBEsol and RPBE that flux has a lower activation energy along the boundary. They span 0.14 eV, or 7% of the largest."}, "log10_rates": {"about": "The common logarithm of (kT/h) exp(−E/kT), per second, with that migration barrier as E. The prefactor is assumed, and entropies and correlation are left out, so it may be off by a few powers of ten. It's for a defect that is already there.", "at_100_C": {"easiest direction": {"r²SCAN": -24.7, "PBEsol": -26.1, "RPBE": -22.4, "spread": 3.7}, "perfect crystal": {"r²SCAN": -6.8, "PBEsol": -6.8, "RPBE": -5.7, "spread": 1.1}}, "at_400_C": {"easiest direction": {"r²SCAN": -7.7, "PBEsol": -8.5, "RPBE": -6.4, "spread": 2.1}, "perfect crystal": {"r²SCAN": 2.2, "PBEsol": 2.2, "RPBE": 2.8, "spread": 0.6}}}}, "structures": {"of": "Zr in place of Si, with one Si vacancy, at the boundary, relaxed in r²SCAN", "cell_A": [[9.056, 0.0, 0.0], [4.528, 9.0347, 0.0], [0.0, 0.0, 28.2001]], "boundary_at_z_A": 14.1, "symbols": "Mo Mo Mo Mo Si Si Si Si Si Si Si Si Si Si Si Si Si Si Si Si Mo Mo Mo Mo Mo Mo Mo Mo Mo Mo Mo Mo Mo Mo Mo Mo Mo Mo Mo Mo Mo Mo Mo Mo Mo Mo Mo Mo Mo Mo Mo Mo Mo Mo Mo Mo Mo Mo Mo Mo Mo Mo Mo Mo Mo Mo Mo Mo Mo Mo Mo Mo Si Si Si Si Si Si Si Si Si Si Si Si Si Si Si Si Si Si Si Si Si Si Si Si Si Si Si Si Si Si Si Si Si Si Si Si Si Si Si Si Si Si Si Si Si Si Si Si Si Si Si Si Si Si Si Si Si Si Si Si Si Si Si Si Si Si Si Si Si Si Si Si Si Si Si Si Si Si Si Si Si Si Si Si Si Si Si Si Si Si Si Si Si Si Zr", "lowest_form_A": [[1.13, 0.52, 0.0], [5.66, 0.52, 0.0], [5.66, 5.03, 0.0], [10.19, 5.03, 0.0], [3.4, 4.01, 1.13], [1.13, 2.73, 1.34], [1.13, 2.73, 26.86], [3.4, 4.01, 27.07], [7.92, 4.01, 1.13], [5.66, 2.73, 1.34], [5.66, 2.73, 26.86], [7.92, 4.01, 27.07], [7.92, 8.53, 1.13], [5.66, 7.25, 1.34], [5.66, 7.25, 26.86], [7.92, 8.53, 27.07], [12.45, 8.53, 1.13], [10.19, 7.25, 1.34], [10.19, 7.25, 26.86], [12.45, 8.53, 27.07], [3.4, 1.69, 2.2], [1.13, 2.82, 4.1], [3.4, 3.95, 6.1], [1.13, 0.56, 8.03], [3.4, 1.69, 10.01], [1.13, 2.82, 11.88], [3.23, 3.87, 14.1], [1.13, 2.82, 16.32], [3.4, 1.69, 18.19], [1.13, 0.56, 20.17], [3.4, 3.95, 22.1], [1.13, 2.82, 24.1], [3.4, 1.69, 26.0], [7.92, 1.69, 2.2], [5.66, 2.82, 4.1], [7.92, 3.95, 6.1], [5.66, 0.56, 8.02], [7.92, 1.69, 10.01], [5.66, 2.78, 11.94], [8.09, 3.86, 14.1], [5.66, 2.78, 16.26], [7.92, 1.69, 18.19], [5.66, 0.55, 20.18], [7.92, 3.95, 22.1], [5.66, 2.82, 24.1], [7.92, 1.69, 26.0], [7.92, 6.21, 2.2], [5.66, 7.34, 4.1], [7.92, 8.47, 6.1], [5.66, 5.07, 8.05], [7.92, 6.2, 10.02], [5.66, 7.38, 11.87], [8.05, 8.39, 14.1], [5.66, 7.38, 16.33], [7.92, 6.2, 18.18], [5.66, 5.07, 20.15], [7.92, 8.46, 22.1], [5.66, 7.34, 24.1], [7.92, 6.21, 26.0], [12.45, 6.21, 2.2], [10.19, 7.34, 4.1], [12.45, 8.47, 6.1], [10.19, 5.07, 8.02], [12.45, 6.2, 10.02], [10.19, 7.29, 11.88], [12.33, 8.39, 14.1], [10.19, 7.29, 16.32], [12.45, 6.2, 18.18], [10.19, 5.07, 20.18], [12.45, 8.46, 22.1], [10.19, 7.34, 24.1], [12.45, 6.21, 26.0], [1.13, 0.56, 2.76], [3.4, 3.96, 3.56], [3.4, 1.7, 4.76], [1.13, 0.55, 5.44], [1.13, 2.82, 6.72], [3.4, 1.68, 7.41], [3.4, 3.96, 8.72], [1.13, 2.78, 9.35], [1.13, 0.58, 10.76], [1.13, 4.99, 12.96], [3.37, 1.68, 12.68], [3.37, 1.68, 15.52], [5.66, 4.31, 14.1], [3.42, 3.94, 16.79], [1.13, 0.58, 17.44], [1.13, 2.78, 18.85], [3.4, 3.96, 19.48], [3.4, 1.68, 20.79], [1.13, 2.82, 21.48], [1.13, 0.55, 22.76], [3.4, 1.7, 23.44], [3.4, 3.96, 24.64], [1.13, 0.56, 25.44], [5.66, 0.56, 2.76], [7.92, 3.96, 3.56], [7.92, 1.7, 4.76], [5.66, 0.55, 5.43], [5.66, 2.83, 6.73], [7.92, 1.68, 7.41], [7.92, 3.96, 8.72], [5.66, 2.84, 9.4], [5.66, 0.56, 10.56], [7.9, 3.95, 11.41], [7.94, 1.68, 12.68], [5.66, 0.44, 12.96], [5.66, 0.44, 15.24], [7.94, 1.68, 15.52], [7.9, 3.94, 16.79], [5.66, 0.55, 17.64], [5.66, 2.83, 18.8], [7.92, 3.96, 19.48], [7.92, 1.68, 20.79], [5.66, 2.83, 21.47], [5.66, 0.55, 22.77], [7.92, 1.7, 23.44], [7.92, 3.96, 24.64], [5.66, 0.56, 25.44], [5.66, 5.08, 2.76], [7.92, 8.47, 3.56], [7.92, 6.22, 4.76], [5.66, 5.07, 5.44], [5.66, 7.34, 6.72], [7.92, 6.2, 7.42], [7.92, 8.48, 8.73], [5.66, 7.31, 9.34], [5.66, 5.11, 10.76], [7.91, 8.46, 11.39], [7.94, 6.2, 12.74], [3.42, 3.95, 11.41], [5.66, 6.82, 14.1], [7.94, 6.2, 15.46], [7.91, 8.46, 16.81], [5.66, 5.11, 17.44], [5.66, 7.31, 18.86], [7.92, 8.48, 19.48], [7.92, 6.2, 20.78], [5.66, 7.34, 21.48], [5.66, 5.07, 22.76], [7.92, 6.21, 23.44], [7.92, 8.47, 24.64], [5.66, 5.08, 25.44], [10.19, 5.08, 2.76], [12.45, 8.47, 3.56], [12.45, 6.22, 4.76], [10.19, 5.07, 5.42], [10.19, 7.35, 6.72], [12.45, 6.2, 7.42], [12.46, 8.48, 8.73], [10.19, 7.32, 9.37], [10.19, 5.04, 10.54], [12.46, 8.46, 11.39], [12.43, 6.2, 12.74], [10.19, 4.99, 15.24], [12.43, 6.2, 15.46], [12.46, 8.46, 16.81], [10.19, 5.04, 17.66], [10.19, 7.32, 18.83], [12.46, 8.48, 19.48], [12.45, 6.2, 20.78], [10.19, 7.34, 21.48], [10.19, 5.07, 22.78], [12.45, 6.21, 23.44], [12.45, 8.47, 24.64], [10.19, 5.08, 25.44], [1.13, 0.9, 14.1]], "top_of_the_easiest_route_A": [[1.13, 0.52, 0.0], [5.66, 0.52, 0.0], [5.66, 5.03, 0.0], [10.19, 5.03, 0.0], [3.4, 4.01, 1.13], [1.13, 2.73, 1.34], [1.13, 2.73, 26.86], [3.4, 4.01, 27.07], [7.92, 4.01, 1.13], [5.66, 2.73, 1.34], [5.66, 2.73, 26.86], [7.92, 4.01, 27.07], [7.92, 8.53, 1.13], [5.66, 7.25, 1.34], [5.66, 7.25, 26.86], [7.92, 8.53, 27.07], [12.45, 8.53, 1.13], [10.19, 7.25, 1.34], [10.19, 7.25, 26.86], [12.45, 8.53, 27.07], [3.4, 1.7, 2.19], [1.13, 2.82, 4.07], [3.4, 3.96, 6.06], [1.13, 0.56, 7.94], [3.45, 1.74, 9.93], [1.13, 2.83, 11.85], [3.37, 3.95, 14.12], [1.13, 2.83, 16.35], [3.4, 1.67, 18.22], [1.13, 0.55, 20.19], [3.4, 3.94, 22.12], [1.13, 2.81, 24.12], [3.4, 1.69, 26.0], [7.92, 1.69, 2.19], [5.66, 2.82, 4.07], [7.92, 3.96, 6.06], [5.66, 0.55, 7.98], [7.86, 1.7, 9.96], [5.66, 2.77, 11.88], [7.95, 3.96, 14.11], [5.66, 2.78, 16.34], [7.92, 1.67, 18.22], [5.66, 0.54, 20.21], [7.92, 3.94, 22.12], [5.66, 2.81, 24.12], [7.92, 1.69, 26.0], [7.92, 6.21, 2.19], [5.66, 7.34, 4.07], [7.93, 8.47, 6.07], [5.65, 5.08, 7.99], [7.91, 6.18, 9.98], [5.62, 7.2, 11.89], [8.06, 8.42, 14.15], [5.66, 7.27, 16.37], [7.92, 6.19, 18.22], [5.66, 5.06, 20.21], [7.92, 8.46, 22.13], [5.66, 7.33, 24.12], [7.92, 6.21, 26.0], [12.45, 6.21, 2.19], [10.19, 7.34, 4.08], [12.44, 8.47, 6.07], [10.18, 5.07, 7.99], [12.45, 6.19, 9.98], [10.24, 7.26, 11.9], [12.33, 8.43, 14.13], [10.19, 7.29, 16.34], [12.46, 6.19, 18.22], [10.19, 5.06, 20.21], [12.45, 8.46, 22.13], [10.19, 7.33, 24.12], [12.45, 6.21, 26.0], [1.13, 0.56, 2.75], [3.39, 3.96, 3.55], [3.4, 1.7, 4.73], [1.13, 0.56, 5.43], [1.13, 2.83, 6.71], [3.39, 1.69, 7.37], [3.38, 3.96, 8.66], [1.11, 2.7, 9.35], [2.62, -0.15, 11.17], [3.4, 3.93, 11.3], [5.67, 7.48, 14.12], [3.41, 1.7, 15.53], [3.4, 3.93, 16.86], [1.13, 0.56, 17.49], [1.13, 2.77, 18.88], [3.4, 3.94, 19.52], [3.4, 1.66, 20.82], [1.13, 2.82, 21.5], [1.13, 0.54, 22.79], [3.4, 1.69, 23.46], [3.4, 3.95, 24.65], [1.13, 0.55, 25.46], [5.66, 0.56, 2.75], [7.92, 3.96, 3.55], [7.92, 1.7, 4.74], [5.66, 0.55, 5.4], [5.66, 2.83, 6.69], [7.93, 1.68, 7.38], [7.93, 3.96, 8.69], [5.68, 2.81, 9.33], [5.63, 0.51, 10.53], [7.92, 3.94, 11.32], [7.94, 1.7, 12.61], [5.62, 0.43, 12.92], [5.67, 0.46, 15.24], [7.91, 1.71, 15.52], [7.92, 3.93, 16.86], [5.66, 0.52, 17.67], [5.66, 2.79, 18.86], [7.92, 3.94, 19.52], [7.92, 1.66, 20.82], [5.66, 2.81, 21.51], [5.66, 0.54, 22.8], [7.92, 1.69, 23.46], [7.92, 3.95, 24.65], [5.66, 0.55, 25.46], [5.66, 5.08, 2.74], [7.92, 8.48, 3.55], [7.92, 6.22, 4.74], [5.66, 5.07, 5.4], [5.66, 7.34, 6.69], [7.92, 6.21, 7.39], [7.91, 8.49, 8.72], [5.66, 7.38, 9.33], [5.65, 5.06, 10.54], [3.42, 1.74, 12.67], [8.01, 6.29, 12.67], [5.68, 4.94, 12.96], [5.66, 4.94, 15.23], [7.99, 6.22, 15.46], [7.92, 8.46, 16.85], [5.66, 5.06, 17.65], [5.66, 7.31, 18.93], [7.92, 8.47, 19.51], [7.92, 6.19, 20.82], [5.66, 7.33, 21.52], [5.66, 5.06, 22.8], [7.92, 6.21, 23.46], [7.92, 8.47, 24.65], [5.66, 5.07, 25.46], [10.19, 5.08, 2.74], [12.45, 8.48, 3.55], [12.45, 6.22, 4.74], [10.18, 5.07, 5.4], [10.19, 7.34, 6.7], [12.45, 6.21, 7.39], [12.49, 8.5, 8.72], [10.16, 7.32, 9.36], [10.18, 5.03, 10.52], [12.54, 8.48, 11.31], [12.38, 6.24, 12.72], [10.19, 4.95, 12.94], [10.18, 4.98, 15.22], [12.39, 6.23, 15.47], [12.46, 8.46, 16.85], [10.19, 5.04, 17.67], [10.19, 7.3, 18.86], [12.46, 8.47, 19.51], [12.45, 6.19, 20.82], [10.19, 7.33, 21.51], [10.19, 5.06, 22.8], [12.45, 6.21, 23.46], [12.45, 8.47, 24.65], [10.19, 5.07, 25.46], [1.14, 1.11, 14.09]]}, "run_times": ["search for forms and paths on the learned potential PET-MAD, 2 runs (167 atoms): 35 to 2,216 s each on 16 vCPUs (AMD EPYC 9755, Intel Xeon).", "force constants on the learned potential PET-MAD, from which DFT's optimiser starts, 10 runs (167 atoms): 40 to 205 s each on 8 vCPUs (AMD EPYC, AMD EPYC 9755, Intel Xeon).", "r²SCAN relaxations of forms, paths and saddles in the DFT code, 12 runs (167 atoms): 18 to 139 s each on one H100.", "search for forms and paths on the learned potential PET-MAD, 17 runs (80 to 167 atoms): 2 to 484 s each on 8 vCPUs (AMD EPYC, AMD EPYC 9755, Intel Xeon).", "r²SCAN single point, with a search for lower electronic states, in the DFT code, 12 runs (167 atoms): 44 to 65 s each on one H100.", "PBEsol stresses of the perfect crystal, for its lattice, in the DFT code (3 atoms): 20 s on 16 vCPUs (AMD EPYC).", "PBEsol single point, with a search for lower electronic states, in the DFT code, 4 runs (167 atoms): 21 to 23 s each on one H100.", "RPBE stresses of the perfect crystal, for its lattice, in the DFT code (3 atoms): 19 s on 16 vCPUs (AMD EPYC).", "RPBE single point, with a search for lower electronic states, in the DFT code, 4 runs (167 atoms): 21 to 34 s each on one H100.", "r²SCAN single point, with a search for lower electronic states, in the DFT code (168 atoms): 41 s on one H200.", "PBEsol single point, with a search for lower electronic states, in the DFT code (168 atoms): 19 s on one H200.", "RPBE single point, with a search for lower electronic states, in the DFT code (168 atoms): 21 s on one H200.", "r²SCAN relaxations of forms, paths and saddles in the DFT code, 4 runs (80 atoms): 230 to 629 s each on 8 vCPUs (AMD EPYC 9755).", "r²SCAN single point, with a search for lower electronic states, in the DFT code, 4 runs (80 to 81 atoms): 231 to 699 s each on 8 vCPUs (AMD EPYC, AMD EPYC 9755).", "PBEsol single point, with a search for lower electronic states, in the DFT code, 3 runs (80 to 81 atoms): 78 to 179 s each on 8 vCPUs (AMD EPYC, AMD EPYC 9755).", "RPBE single point, with a search for lower electronic states, in the DFT code, 3 runs (80 to 81 atoms): 99 to 149 s each on 8 vCPUs (AMD EPYC, AMD EPYC 9755)."]}